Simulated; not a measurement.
{"formula": "HfNi4P2", "space_group": "P4_2/mnm", "property": "surface energy and work function", "of": {"face": "(1 1 0)", "terminations": ["Hf2P2, with 2 Ni at 1.21 Å beneath it as cut", "2 Ni, with 2 Ni at 0.81 Å and P at 0.92 Å beneath it as cut"]}, "method": {"name": "r²SCAN on a slab", "program": "dft", "known_error": "In our r²SCAN tests, work functions were 0.2 eV too low on average and up to 0.7 (37 faces of 16 crystals), and five elements' mean surface energies within 21% of measurement; compounds' are untested."}, "notes": ["The slab has no spin, so any moment that Ni would take up at the face is left out.", "The surface stress is rough: in our test on one face of a metal, it went from 0.8 to 1.9 N/m with the mesh and the thickness.", "The cut breaks 35.0 Hf–Ni (2.95 to 3.09 Å), 17.5 Ni–P (2.22 to 2.25 Å), 8.7 Hf–P (2.73 to 2.77 Å) and 5.8 Ni–Ni (2.43 Å) bonds per nm², for the two new faces together.", "The slab's two sides differ, so its energy and stress are their means, and any pair of numbers is in the order of the terminations.", "The slab is bare and stoichiometric. A learned potential (PET-OMat) chose its cut and starting positions, from which r²SCAN relaxed it, with its middle held. A reconstruction may have been missed, and no other thickness was tried.", "The values leave out spin–orbit coupling."], "structure": {"cell": {"a": 6.874, "c": 3.53}, "sites": [["Hf", "2a", 0, 0, 0], ["Ni", "8i", 0.1672, 0.5833, 0], ["P", "4f", 0.2805, 0.2805, 0]], "relaxed_in": "r²SCAN", "starting_structure": "a calculated one from the Materials Project", "slab": {"atoms": 42, "thickness_A": 14.6, "surface_cell": {"a": 3.53, "b": 9.72, "gamma": 90.0}}}, "values": {"mean_surface_energy_J_per_m2": 2.13, "work_function_eV": [3.88, 4.41], "mean_tensile_surface_stress_averaged_over_directions_N_per_m": 2.5, "outer_atoms_move_out_from_slab_middle_A": [{"Hf": -0.24, "P": 0.15}, {"Ni": -0.19}]}, "ground_state": {"method": "r²SCAN", "program": "dft", "energy_above_hull_meV_per_atom": 0, "magnetic_order": "none"}, "notes_on_the_results": {"notes": ["Another cut of this face gives 2.1 J/m², as the mean of its two sides."]}, "run_times": {"this_property": ["The learned potential PET-OMat, first guess at the structure, which DFT may not use (14 atoms): 14 s on 4 vCPUs (AMD EPYC).", "The learned potential PET-OMat, screening and relaxations of candidate slabs, 3 runs (at most 112 atoms): from 88 s (1 face) to 3.3 min (12 faces) on 16 vCPUs, summing to 7.3 min.", "r²SCAN relaxation in a fixed cell, 5 runs (cell with vacuum): from 52 s (42 atoms, 44 k-points, 5 steps) to 9.8 min (84 atoms, 36 k-points, 6 steps) on 16 vCPUs, summing to 15 min.", "r²SCAN single point, 9 runs: from 32 s (14 atoms, 1,280 k-points) to 9.2 min (84 atoms, 64 k-points, cell with vacuum) on 16 vCPUs, summing to 24 min.", "r²SCAN single point (14 atoms, 1,176 k-points): 2.4 min on 4 vCPUs (AMD EPYC 9R45).", "Together these used 13 vCPU-hours.", "These runs were for 5 cuts of its faces together."]}}